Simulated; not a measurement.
{"formula": "ZrNiSn", "space_group": "F-43m", "property": "point defect", "of": {"defect": "interstitial H"}, "method": {"name": "HSE06 supercell at one k-point, with the atoms held where r²SCAN left them after a search in PBEsol, and corrected for its size", "program": "VASP 6.6.1, with our DFT code for the band gap and the permittivities, and pydefect 0.10.1 for the correction", "known_error": "Hydrogen's levels were 0.09 eV from measured ones on average in eight semiconductors."}, "notes": ["Charges from +1 to −1 were calculated, in a supercell of 48 atoms whose images lie 10.6 Å apart. There, at one mean-value k-point, away from Γ, VASP relaxed eleven defect structures with PBEsol, and then, with r²SCAN, the best at each charge that the defect held. A relaxation stops, often at its first step in the second functional, once it is predicted to gain under 4 meV more in the first or 8 meV in the second, and that gain is counted. One that runs out of steps may have up to 50 meV left. The size correction (after Kumagai and Oba) uses a static permittivity of 25.", "This method can miss carriers that trap themselves on low-spin Co in its oxides, so it may miss one on Ni here, and a shallow level may in truth be deep.", "Only its likeliest places were calculated, so a lower one may have been missed. Only the nearest neighbours are listed, so longer bonds may be left out.", "A shallow level's depth isn't the hybrid's own, since the model takes its mass and permittivity from the study in r²SCAN.", "The remaining notes are on the crystal's structure and ground state.", "In an intermetallic compound, boride, carbide or silicide of a transition metal, the gap in r²SCAN can be too wide as well as too narrow."], "caution": "Some of these results are doubtful; see the notes after them.", "structure": {"cell": {"a": 6.114}, "sites": [["Zr", "4a", 0, 0, 0], ["Ni", "4c", 0.25, 0.25, 0.25], ["Sn", "4b", 0.5, 0.5, 0.5]], "relaxed_in": "r²SCAN", "starting_structure": "a calculated one from the Materials Project"}, "values": {"host_band_gap_eV": 0.58, "stable_charges": [1, 0], "transition_levels": [{"charges": "+1/0", "above_valence_band_eV": 0.57, "below_conduction_band_eV": 0.01, "kind": "shallow donor"}]}, "ground_state": {"method": "r²SCAN", "program": "our DFT code", "energy_above_hull_meV_per_atom": 0, "magnetic_order": "none"}, "notes_on_the_results": {"notes": ["VASP then ran HSE06 on two of the defect's structures and on the perfect cell, with the atoms held. Those are the states that were stable in r²SCAN or might become so, and the hybrid hasn't tested any other charge. The valence-band top is the perfect cell's highest level, moved by r²SCAN's step from its k-point to the true top, and the gap of 0.6 eV is HSE06's by our DFT code. These values leave out spin–orbit coupling, which hardly changes the ground state's gap.", "As the Fermi level rises through the gap, the defect's charge goes from +1 to 0. (+1/0) is shallow: no deeper state of its electron was found, and a hydrogen-like model with a calculated band mass of 0.59 free-electron masses binds it by roughly 0.013 eV. No negative state was found to be stable in the gap.", "Counting from the valence-band top, the study from r²SCAN's energies, in the same gap, has (+1/0) shallow, about 0.013 eV from the conduction-band bottom by a hydrogen-like model.", "At a charge of +1, it has 1 Ni at 1.56 Å.", "In HSE06 some of the charge is in a band at a charge of 0, so that state is left out.", "These further numbers aren't settled. A state at a charge of 0 isn't counted, since some of the charge is in a band. If it is counted, then by HSE06's own states, at +1 and 0, (+1/0) lies 0.08 eV below the conduction-band bottom. The energy of so spread an electron depends on the cell. At its one k-point, the perfect crystal's lowest empty level lies 0.19 eV above the conduction-band bottom, and the electron gains up to 0.14 eV by exchange with itself.", "The remaining notes are on the crystal's structure and ground state.", "Learned potentials relaxed some other structures of this formula and put them higher, and DFT didn't calculate them, so one may still be lower."]}, "run_times": {"this_property": ["Our DFT code, r²SCAN single point (3 atoms, 6×6×6 k-mesh): 6 s on 4 vCPUs (Intel Xeon Platinum 8259CL).", "Our DFT code, HSE06 single point with band energies (3 atoms, 7×7×7 k-mesh, bands at 2 k-points): 11 s on 16 vCPUs (AMD EPYC).", "Our DFT code, r²SCAN single point with band energies (3 atoms, 7×7×7 k-mesh, bands at 4 k-points): 3 s on 4 vCPUs (AMD EPYC 9R45).", "Our DFT code, r²SCAN DFPT Γ-point phonons, permittivity and Born charges with their ground state (3 atoms, 7×7×7 k-mesh, further k-points of its own for the field's response): 17 s on 4 vCPUs (Intel Xeon Platinum 8488C).", "pydefect, finite-size charge corrections, 12 runs: 2 to 4 s each on 4 vCPUs (Intel Xeon), summing to 35 s.", "Its runs, timed or not, include those on the perfect crystal, and the semilocal search for the defect's structures."]}}